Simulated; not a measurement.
{"formula": "VRh2Pt4", "space_group": "C2/m", "property": "magnetic ground state among collinear orders", "method": {"name": "r²SCAN", "program": "dft", "known_error": "On metals of V to Ni other than oxides and halides in our tests, it told rightly whether a magnet has a net moment or is an antiferromagnet in 82 of 96, made strong magnets' net moments 14% too large on average, and gave moments to 13 of 22 that have no magnetic order. Its competing phases and elements may have used any of our builds. Put on one zero, their energies agreed within 0.13 meV per atom in nine of ten, but about one magnetic run in fifty ended in another state."}, "notes": ["The moments are spins alone, and a site's is that within a sphere whose radius is about 0.4 of its atom's shortest bond.", "The polarisation is averaged over about 0.1 eV.", "Moments that are too large can reverse the polarisation's sign, as they do in iron."], "caution": "Some of these results are doubtful; see the notes after them.", "values": {"magnetic_order": "ferrimagnetic", "kind_of_order_is_decided_in_this_method": false, "net_moment_μB_per_formula_unit": 0.0, "site_moments_μB": {"V": 0.13, "Rh": -0.04}, "spin_polarisation_at_fermi_level_percent": 0, "list_of_orders": [{"order": "parallel spins on V (0.3 μB on V)", "energy_meV_per_magnetic_atom": 0}, {"order": "no moments", "energy_meV_per_magnetic_atom": 0.1}]}, "structure": {"cell": {"a": 8.627, "b": 3.851, "c": 6.165, "beta": 98.61}, "sites": [["V", "2a", 0, 0, 0], ["Rh", "4i", 0.2876, 0, 0.8701], ["Pt", "4i", 0.146, 0, 0.4176], ["Pt", "4i", 0.4337, 0, 0.2773]], "relaxed_in": "r²SCAN", "starting_structure": "a calculated one from the Alexandria database"}, "ground_state": {"method": "r²SCAN", "program": "dft", "energy_above_hull_meV_per_atom": 50}, "notes_on_the_results": {"notes": ["By their coarse meshes of k-points, the list's energies can be several meV off.", "The magnetic order is undecided, since the lowest states are too close to rank with confidence. The values are for one of them. The sites' moments are cancelled by an opposed spin that is spread over the other atoms and between them. DFT often gives a metal weak moments that the real one lacks, so this one's may not be real.", "This is the lowest state found from eight collinear starts. The list's distances and energies, per V, are from rougher runs with fewer k-points, on the structure relaxed from parallel spins. With the full k-points, and relaxed only where that promised a gain, the best other state lies within 0.1 meV per V of it.", "Its bands and formation energy have no values with spin–orbit coupling, since the further runs for that didn't find the crystal's magnetic state again.", "The sizes of their spin moments in μB with the coupling, and in brackets without it, are: V 0.22 (0.55), Rh 0.07 (0.20)."]}}